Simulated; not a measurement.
{"series": "Core levels after adsorption of single atoms on Si(100)-(2×1), with one H on each dimer atom", "what_changes": "the element", "about": "These values are gathered from the members' own records, and the series may have further members that aren't given here. A pair of members is compared in the methods that have both. The methods disagree on it if two put it in opposite orders, each by more than any stated margin, and it's otherwise too close to tell if one is within that margin. Signs are counted likewise. A percentage is null where the mean size is within the margin. Agreement between methods doesn't show that they're right.", "quantities": [{"quantity": "shift from the substrate's own line, of a surface atom that the species has changed, in eV", "methods_and_checks": ["Plane-wave PAW DFT in VASP 6.6.1, as the difference of total energies with and without a core hole, corrected on a surface for the hole's periodic images. Each functional takes the same structure, which r²SCAN+rVV10 in our DFT code relaxed, mostly from a learned potential's proposal. Each element's binding energies are tied to one measured line, so the functionals' agreement on their size shows little, and it's their changes between members that test them. The runs have a frozen core, and on our test molecules r²SCAN's 2p shifts of Al, Si, P and S were on average 6 to 7% larger than all-electron PySCF's, by up to 0.6 eV, and some metals' were off by as large a share or more. A small shift whose initial- and final-state parts nearly cancel can be off by a larger one. A member with unlike atoms of an element gives the sort that its note names. Unless the quantity names an element, that atom can be of another element from one member to the next, as the one that binds comes first. Outside metals each face has its own zero, its vacuum level, so a change of binding energy between faces includes that of their potentials, and spectra wouldn't show it as it stands. Members can differ in their site and coverage, and their own records have the known errors."], "members": [{"member": "H", "note": "2p3/2 of surface Si bonded to 2 H and 2 Si; its sort is unchecked against measurements", "r²SCAN": 0.44, "HSE06": 0.41, "PBEsol": 0.33}, {"member": "F", "note": "2p3/2 of surface Si bonded to H and 2 Si, and to F of the species; its sort is unchecked against measurements", "r²SCAN": 1.39, "HSE06": 1.37, "PBEsol": 1.18}, {"member": "S", "note": "2p3/2 of surface Si bonded to H and 2 Si, and to S of the species; its sort is unchecked against measurements", "r²SCAN": 0.87, "HSE06": 0.85, "PBEsol": 0.76}, {"member": "Cl", "note": "2p3/2 of surface Si bonded to H and 2 Si, and to Cl of the species; its sort is unchecked against measurements", "r²SCAN": 1.23, "HSE06": 1.22, "PBEsol": 1.07}], "agreement": {"margin": 0.1, "all methods": {"on_each_member's_sign": {"agree": 4, "disagree": 0}, "on_each_pair's_order": {"agree": 6, "disagree": 0}}, "HSE06 against r²SCAN": {"on_each_member's_sign": {"agree": 4, "disagree": 0}, "on_each_pair's_order": {"agree": 6, "disagree": 0}, "mean_difference": -0.02, "mean_absolute_difference_as_percent_of_the_mean_size": 2.0, "mean_absolute_difference_in_changes_between_members_as_percent_of_their_mean_size": 1.9}, "PBEsol against r²SCAN": {"on_each_member's_sign": {"agree": 4, "disagree": 0}, "on_each_pair's_order": {"agree": 6, "disagree": 0}, "mean_difference": -0.147, "mean_absolute_difference_as_percent_of_the_mean_size": 15.0, "mean_absolute_difference_in_changes_between_members_as_percent_of_their_mean_size": 10.9}}}]}